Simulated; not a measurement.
{"property": "capture of carriers at a defect's level", "host": "bixbyite Y₂O₃", "formula": "Y2O3", "space_group": "Ia-3", "defect": "Cl on a site of O", "symbol": "Cl_O", "level": "(0/-1)", "series": ["Capture at the levels of Cl_O in bixbyite Y₂O₃", "Capture at the (0/-1) level of Cl_O in bixbyite Y₂O₃, alone and with a neighbouring defect", "Capture at the (0/-1) level of defects on a site of O in bixbyite Y₂O₃", "Capture at the (0/-1) level of Cl on an anion's site, in several hosts"], "method": "Every value is calculated by DFT, and not measured, in our plane-wave PAW DFT code. Each is under its method's name: the screened hybrid HSE06; DD-r²SCAN, which is r²SCAN with a share of 1/ε∞ = 0.267 of unscreened exact exchange; the middle-range hybrid HISS; or plain r²SCAN, whose gap is too narrow. The cell has 160 sites, on r²SCAN's lattice, with one mean-value k-point and smooth cutoffs centred on 510 eV (HSE06 and HISS) and 540 eV (DD-r²SCAN and r²SCAN). Each charge's start came from a search of many sites, shapes and spins in r²SCAN and HSE06, on an earlier build. HSE06 relaxed those starts. To find two states that a downhill path joins, one charge's structure is then given the other charge and relaxed. Each method relaxed both states at those spins, and followed each along the line through the minima, with closed shells kept unpolarised. Lower electronic states were searched for at both minima's structures, and not at the other points. The points take a looser SCF tolerance than the default, which moved a test's energy by under 0.2 meV. Where the carrier leaves its orbital on the defect, the difference of the two curves is extended as a straight line. Levels have Kumagai and Oba's correction (Phys. Rev. B 89, 195205), and count from that method's own band edges. The ions beyond the cell are added, as a second vibration that a point charge displaces, to the relaxation energies, Huang–Rhys factors, light, barriers and cross-sections. Cross-sections follow Alkauskas, Yan and Van de Walle (Phys. Rev. B 90, 075202), on each method's anharmonic curves. All take HSE06's electron–phonon coupling with the bands within 26 meV of the edge, uncorrected for the cell's charge, and a point charge's Sommerfeld factor at HSE06's harmonic mean mass. That analysis is by our own code. There is no spin–orbit coupling, dispersion term, vibrational entropy or narrowing of the gap by vibrations.", "lab_check": {"result": "This kind missed most of the marks that were set before it was compared with measurements. Only its levels passed. The figures are HSE06's, mostly for Si, Ge and GaN, and no gate oxide or silicon nitride was checked.", "levels": "Passed in HSE06 and DD-r²SCAN, and missed in the other two. 55 of 57 were found, and missed by 0.13 eV on average (10% of the gap), and by up to 0.67. DD-r²SCAN's missed by 0.13, HISS's by 0.18 and r²SCAN's by 0.28. Differences within a host missed by 0.14 eV, which is 90% of their mean size, though those over 0.2 eV had the right sign in 93% of pairs. The only three in oxides (Ga₂O₃ and ZnO) were all about 0.4 eV too shallow (34 to 71% of their depth). HSE06's gaps of GaN and AlN are 8% too narrow, and the other hybrids' 5 to 16% too wide. Oxides' gaps may be further off.", "relaxation_energies": "Missed. 20 were too large by 0.17 eV on average (53% of the measured mean), as an offset and not a factor, and the other hybrids' were larger still. In GaN about 0.07 eV of that comes from how the measured ones are defined. Changes within a host were good to 28%, and those over 0.1 eV had the right sign in 96% of pairs. Ten phonon energies were 37% too low, largely as they leave out the ions beyond the cell.", "light": "Missed. All 16 energies were too low, by 0.45 eV on average (17%; DD-r²SCAN's missed by 12% and HISS's by 11%) and by up to 1.3 in ZnO, though changes over 0.2 eV within a host all had the right sign. Ten widths in GaN were within 11% on average, but their order was unreliable.", "cross_sections": "Missed badly. 30 of 44 got a value. The 16 that release under three times their relaxation energy were off by a median factor of 10, and by up to 10⁵. The other 14 were off by a median factor of about 6,000, and by up to 10¹⁰ or more, nearly all too low, as were all 7 at attractive centres.", "barriers": "Missed. The cross-sections' own had a value for only 11, which missed by 0.02 eV on average, or as much as their size. Of the 16 classical barriers on the curves, 8 were under 0.1 eV, and the rest were 0.12 to 2.3 eV. So a high barrier or a small cross-section here doesn't show that the real capture is slow."}, "known_error": "A random sample, of 69 levels of 25 defects, was repeated in HSE06 in a cell about twice as large, at one k-point. In gaps over 2 eV the levels moved by 0.3% of the gap on average, the relaxation energies by 1.5% of their mean and the barriers by 5% of theirs. In narrower gaps those were 1.3%, 7% and 27%, the last mostly in a few cases. Cross-sections typically moved under twofold, but at worst by over 10⁵ (in Ge). By the later, fuller set of those repeats, about one in nine distances between the minima, and one in seven Huang–Rhys factors, moved by 10% or more. Searching 26 crossings in all coordinates changed their barriers by about 20% of their mean, and lowered 5 by over 0.1 eV. In a small cell, VASP's HSE06 repeated 172 sums of the two relaxation energies to 0.3% of their mean in the wider gaps, and to 0.5% in the narrower. In one more it ended in another electronic state, and was 55% higher. A barrier that rests on an extended curve is rough. Searching 61 defects again, with three times the random moves, found a lower state at 7 of their 183 stable charges (4%).", "definitions": "Q is the mass-weighted distance along the straight line from the higher charge's minimum (x = 0) to the lower's (x = 1). A charge's relaxation energy is its energy at the other's structure above its own minimum. Its phonon energy is from the cell's curvature along Q about that minimum, and its Huang–Rhys factor counts the phonons in its relaxation. A barrier on the curves is the least classical energy at which the two states meet, with the carrier at its band's edge. Tunnelling or a crossing off the line can make a real activation energy far lower, and a repulsive centre's field adds to it. Marcus's is (released − λ)²/4λ, for the mean relaxation energy λ, where the two are within twofold. A capture is inverted if it releases more than the final charge's relaxation energy. Light's energies are vertical ones, between the level and that band's edge. They're given where they lie in the gap and both charges keep the carrier on the defect, and don't show that it glows. A width is at half height, for a Gaussian. It takes one vibration along the line for all those in the cell, and so is narrower than they would give wherever soft and stiff ones both take part. A cross-section is for direct capture by many phonons alone, into one final structure, and is the coefficient over √(3kT/m), with the density-of-states mass. It leaves out capture through excited or hydrogen-like states, other vibrations, Auger capture and light, so a real one can be far larger. The carrier is taken to be in its band, though many oxides trap holes by themselves. A host's atom between the sites, with an empty site beside it, has sometimes just swung aside by about 1 Å, with its bonds whole. A small v is a vacancy.", "notes_with_values_in_HSE06_unless_they_name_another_method": ["In this host HSE06 traps a hole with no defect, about 0.13 eV from its band's edge. So a defect binds one only by as much as its level is deeper than that.", "Some of these results are doubtful; see the notes after them."], "band_gap_eV": {"HSE06": 5.66, "DD-r²SCAN": 6.82, "HISS": 6.42, "r²SCAN": 4.67}, "level_above_valence_band_eV": {"HSE06": 5.16, "DD-r²SCAN": 5.89, "HISS": 5.86, "r²SCAN": 4.37}, "distance_between_the_minima_u½Å": {"HSE06": 2.8, "DD-r²SCAN": 2.82, "HISS": 2.81, "r²SCAN": 2.77}, "longest_move_of_an_atom_Å": {"HSE06": 0.15, "DD-r²SCAN": 0.15, "HISS": 0.15, "r²SCAN": 0.15}, "part_of_each_relaxation_energy_from_ions_beyond_the_cell_eV": 0.29, "states": [{"charge": 0, "net_spin_μB": 1, "structure_in_HSE06": "One Cl lies 0.34 Å from a 4-fold site of O, with 4 Y at 2.53 to 2.75 Å and 6 O at 2.89 to 3.18 Å.", "relaxation_energy_eV": {"HSE06": 1.3, "DD-r²SCAN": 1.39, "HISS": 1.41, "r²SCAN": 1.17}, "phonon_energy_meV": {"HSE06": 33, "DD-r²SCAN": 34, "HISS": 34, "r²SCAN": 33}, "Huang_Rhys_factor": {"HSE06": 34.0, "DD-r²SCAN": 36.0, "HISS": 36.0, "r²SCAN": 31.0}}, {"charge": -1, "net_spin_μB": 2, "structure_in_HSE06": "One Cl lies 0.33 Å from a 4-fold site of O, with 4 Y at 2.54 to 2.75 Å and 6 O at 2.90 to 3.20 Å.", "relaxation_is_a_rough_one_from_an_extended_curve_in": "HSE06, DD-r²SCAN, HISS and r²SCAN", "relaxation_energy_eV": {"HSE06": 1.18, "DD-r²SCAN": 1.31, "HISS": 1.29, "r²SCAN": 1.17}, "phonon_energy_meV": {"HSE06": 33, "DD-r²SCAN": 34, "HISS": 35, "r²SCAN": 32}, "Huang_Rhys_factor": {"HSE06": 31.0, "DD-r²SCAN": 34.0, "HISS": 33.0, "r²SCAN": 31.0}}], "electron_capture": {"reaction": "Cl_O(0) + e⁻ → Cl_O(-1)", "centre": "neutral", "energy_released_eV": {"HSE06": 0.5, "DD-r²SCAN": 0.93, "HISS": 0.56, "r²SCAN": 0.3}, "barrier_rests_on_an_extended_curve_in": "DD-r²SCAN and r²SCAN", "barrier_on_the_curves_eV": {"DD-r²SCAN": 0.03}, "Marcus's_barrier_eV": {"HSE06": 0.11, "DD-r²SCAN": 0.03, "HISS": 0.11, "r²SCAN": 0.16}, "absorbed_light_that_frees_the_carrier_eV": {"HSE06": 1.8, "DD-r²SCAN": 2.32, "HISS": 1.97, "r²SCAN": 1.47}, "doubts_on_the_cross_section": "The coupling was taken at a minimum beyond the stretch over which the curves follow one orbital, so it may be another orbital's.", "direct_multiphonon_cross_section_at_300_K_cm²": {"HSE06": 9.9e-16, "DD-r²SCAN": 2.4e-14, "HISS": 9.7e-16, "r²SCAN": 1.1e-16}, "its_range_among_the_hybrids_in_decades": 1.4, "in_HSE06": {"coupling_eV_per_u½Å": 0.072, "coupling_taken_at": "Cl_O(-1)", "Sommerfeld_factor_at_300_K": 1.0, "coefficient_at_300_K_cm³_per_s": 1.6e-08, "cross_section_cm²": {"150 K": 2.4e-16, "450 K": 2e-15}, "its_activation_energy_near_300_K_eV": 0.05}}, "hole_capture": {"reaction": "Cl_O(-1) + h⁺ → Cl_O(0)", "centre": "attractive", "energy_released_eV": {"HSE06": 5.16, "DD-r²SCAN": 5.89, "HISS": 5.86, "r²SCAN": 4.37}, "barrier_rests_on_an_extended_curve_in": "HSE06, DD-r²SCAN, HISS and r²SCAN", "barrier_on_the_curves_eV": {"HSE06": "over 2.5", "DD-r²SCAN": "over 2.5", "HISS": "over 2.5"}, "Marcus's_barrier_eV": {"HSE06": "over 2.5", "DD-r²SCAN": "over 2.5", "HISS": "over 2.5", "r²SCAN": 2.18}, "emitted_light_eV": {"HSE06": 3.86, "DD-r²SCAN": 4.49, "HISS": 4.45, "r²SCAN": 3.2}, "its_width_at_0_K_eV": {"DD-r²SCAN": 0.57, "HISS": 0.57}, "doubts_on_the_cross_section": "In HSE06 the capture releases over three times its relaxation energy, where one vibration gives far too little, and other routes usually take over. The coupling along the line is very weak, as it is where symmetry forbids it, so other vibrations, or a band just past the edge, may carry the capture. The coupling was taken at a minimum beyond the stretch over which the curves follow one orbital, so it may be another orbital's. An attractive centre often captures much faster through its hydrogen-like states.", "direct_multiphonon_cross_section_at_300_K_cm²": {"HSE06": "under 1e-24", "DD-r²SCAN": "under 1e-24", "HISS": "under 1e-24", "r²SCAN": "under 1e-24"}, "in_HSE06": {"coupling_eV_per_u½Å": 0.004, "coupling_taken_at": "Cl_O(-1)", "Sommerfeld_factor_at_300_K": 20.0}}, "agreement_between_methods": {"the_level_lies": {"in the gap's upper half": "HSE06, DD-r²SCAN, HISS and r²SCAN"}, "the_lower_barrier_on_the_curves_is": {"the electron's": "HSE06, DD-r²SCAN, HISS and r²SCAN"}, "the_electron's_capture_is": {"not inverted": "HSE06, DD-r²SCAN, HISS and r²SCAN"}, "the_hole's_capture_is": {"inverted": "HSE06, DD-r²SCAN, HISS and r²SCAN"}, "range_of_λ_among_the_hybrids_as_percent_of_its_mean": 8}, "atoms_in_HSE06": {"orbital_that_takes_the_carrier": "By Löwdin's projections at x = 0.5 and one k-point, which can make like atoms differ, it has 30% on Y2 (mostly d), 16% on Y8 (mostly d), 14% on Y6 (mostly d) and 14% on Y5 (mostly d), and 8% on the half of the atoms that is furthest from the defect.", "bonds_and_near_distances_that_change_most_Å_from_0_to_-1": ["Y2–Y8 3.75 → 3.55", "Y5–O7 2.274 → 2.377", "Y2–O4 2.278 → 2.377", "Y6–O8 2.257 → 2.356", "Y8–O9 2.236 → 2.332", "Y2–O3 2.269 → 2.357", "O6–Y9 2.298 → 2.226"], "columns": "atom | place at x = 0, in Å from the defect's middle | move to x = 1, in Å | moments at x = 0 and 1, in μB | Bader charges likewise", "nearest_atoms": ["Cl1 | 0.00 0.00 0.00 | 0.04 0.05 -0.01 | 0.01 0.01 | -0.79 -0.79", "Y1 | 1.07 -1.02 2.05 | -0.01 -0.01 0.00 | 0.00 0.00 | 2.18 2.18", "Y2 | 0.94 1.98 -1.44 | -0.10 0.08 -0.08 | 0.00 0.26 | 2.21 1.81", "Y3 | -2.03 -0.69 -1.54 | 0.02 0.00 0.00 | 0.27 0.28 | 1.80 1.80", "Y4 | -1.45 1.82 1.46 | 0.00 0.00 0.01 | 0.00 0.01 | 2.22 2.21", "O1 | 2.01 -2.06 0.26 | 0.00 -0.01 0.00 | 0.00 0.00 | -1.48 -1.48", "O2 | -0.52 0.75 -2.77 | -0.02 -0.09 -0.02 | 0.00 0.02 | -1.49 -1.50", "O3 | 2.39 0.46 -2.29 | -0.01 0.00 -0.03 | 0.00 0.00 | -1.49 -1.49", "O4 | 2.28 2.81 0.20 | 0.00 0.03 0.00 | 0.00 0.00 | -1.49 -1.49", "Y5 | -2.12 1.82 -3.92 | 0.06 0.07 0.07 | 0.01 0.16 | 2.23 2.18", "Y6 | -1.75 4.79 -1.23 | 0.07 -0.05 -0.07 | 0.00 0.15 | 2.23 2.17", "O5 | -0.47 2.83 -5.05 | -0.01 -0.04 -0.11 | 0.00 0.03 | -1.49 -1.50", "Y7 | -4.32 -0.95 -4.22 | 0.02 0.02 0.00 | 0.17 0.17 | 2.16 2.16", "O6 | -0.13 5.57 -2.61 | 0.04 0.13 -0.01 | 0.00 0.03 | -1.49 -1.50", "Y8 | 0.91 4.44 -4.26 | -0.08 -0.07 0.06 | 0.00 0.17 | 2.22 2.15", "O7 | -2.89 0.39 -5.52 | 0.01 0.00 0.00 | 0.00 0.01 | -1.49 -1.49", "O8 | -3.35 5.60 0.14 | 0.01 -0.01 -0.01 | 0.00 0.00 | -1.49 -1.49", "Y9 | 0.93 7.08 -1.23 | 0.00 0.02 0.01 | 0.00 0.01 | 2.24 2.24", "O9 | 2.31 6.01 -5.03 | -0.01 -0.01 0.02 | 0.00 0.01 | -1.48 -1.49"]}, "curves_in_HSE06": {"columns": "x | Q in u½Å | the cell's energy in eV above its own minimum, of Cl_O(0) | of Cl_O(-1). Brackets mark a point that the curve leaves out, as one charge's electrons are changing their state there or before it, and a dash one that wasn't obtained.", "points": ["-1.58 | -4.42 | 2.602 | (3.312)", "-1.16 | -3.25 | 1.401 | (2.138)", "-0.76 | -2.13 | 0.601 | (1.360)", "-0.37 | -1.03 | 0.140 | (0.916)", "0.00 | 0.00 | 0.000 | (0.760)", "0.25 | 0.70 | 0.065 | 0.525", "0.50 | 1.40 | 0.260 | 0.249", "0.75 | 2.10 | 0.584 | 0.065", "1.00 | 2.80 | (1.012) | 0.000", "1.37 | 3.85 | (1.278) | 0.149", "1.75 | 4.89 | – | 0.607", "2.12 | 5.96 | – | 1.405", "2.52 | 7.07 | – | 2.604"]}, "host_crystal": {"primitive_cell_Å": ["5.3045 5.3045 5.3045", "5.3045 -5.3045 -5.3045", "-5.3045 5.3045 -5.3045"], "supercell_matrix": [[-1, 1, 0], [0, -1, 1], [1, 2, 1]], "nearest_image_Å": 15, "means_over_directions_in_r²SCAN": {"optical_permittivity": 3.75, "static_permittivity": 12.8, "mean_longitudinal_optical_phonon_meV": 74}, "masses_of_one_band_and_valley_in_HSE06": {"electron": {"density_of_states": 0.52, "harmonic_mean": 0.52}, "hole": {"density_of_states": 2.9, "harmonic_mean": 2.5}}}, "notes_on_the_results": {"notes_with_values_in_HSE06_unless_they_name_another_method": ["In HSE06 and r²SCAN the carrier changes its orbital on the defect between the minima. The curves keep to one orbital, so barriers beyond that change are less sure."]}, "run_times": ["HSE06 relaxation and search for lower electronic states in our DFT code, 3 runs (160 atoms): 27 to 39 s each on one H100.", "HSE06 in our DFT code: both charges' relaxations, the points of both curves, and the searches for lower electronic states (160 atoms): 346 s on one H100.", "HSE06 relaxation of the perfect supercell, and band edges in the primitive cell, in our DFT code (160 atoms): 20 s on one H200.", "HSE06 electron–phonon couplings with the band edges in our DFT code (160 atoms): 204 s on one H100.", "DD-r²SCAN in our DFT code: both charges' relaxations, the points of both curves, and the searches for lower electronic states (160 atoms): 508 s on one H100.", "DD-r²SCAN relaxation of the perfect supercell, and band edges in the primitive cell, in our DFT code (160 atoms): 20 s on one H200.", "HISS in our DFT code: both charges' relaxations, the points of both curves, and the searches for lower electronic states (160 atoms): 418 s on one H100.", "HISS relaxation of the perfect supercell, and band edges in the primitive cell, in our DFT code (160 atoms): 37 s on one H200.", "r²SCAN in our DFT code: both charges' relaxations, the points of both curves, and the searches for lower electronic states (160 atoms): 1,572 s on 32 vCPUs (Intel Xeon 6975P-C).", "r²SCAN relaxation of the perfect supercell, and band edges in the primitive cell, in our DFT code (160 atoms): 18 s on 32 vCPUs (AMD EPYC)."]}